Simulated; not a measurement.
{"formula": "Ba3Zr2S7", "space_group": "P4_2/mnm", "property": "relaxed structure and ground state", "method": {"name": "optB88-vdW", "program": "VASP 6.6.1", "in_general": "The crystal is relaxed with density functional theory in VASP, a plane-wave PAW code, using optB88-vdW, a nonlocal van der Waals functional, with spin. DFT starts from a learned potential's guess (PET-MAD or PET-OMat) where that lies near the starting structure, and from the starting structure too where the guess goes far. A few collinear magnetic orders are tried wherever a moment survives, and the relaxation keeps the starting symmetry unless such an order lowers it. All this is at 0 K, for perfectly ordered crystals, without zero-point energy, spin–orbit coupling or a Hubbard U. VASP gives the energies, forces and stresses, and our own optimiser moves the atoms and the cell, with the stress corrected for the finite cutoff."}, "values": {"volume_Å3_per_atom": 26.79, "density_g_per_cm3": 4.23, "formation_energy_eV_per_atom": -2.078, "band_gap_eV": 0.85, "least_direct_gap_eV": 0.98, "magnetic_order": "none"}, "structure": {"cell": {"a": 7.12, "c": 25.361}, "sites": [["Ba", "4f", 0.2459, 0.2459, 0], ["Ba", "8j", 0.2639, 0.2639, 0.1812], ["Zr", "8j", 0.2508, 0.2508, 0.4001], ["S", "4e", 0, 0, 0.1127], ["S", "4e", 0, 0, 0.4185], ["S", "4g", 0.2052, 0.7948, 0], ["S", "8h", 0, 0.5, 0.0954], ["S", "8j", 0.2148, 0.2148, 0.3015]], "relaxed_in": "optB88-vdW", "starting_structure": "a measured one from the Crystallography Open Database", "before_relaxation": {"space_group": "P4_2/mnm", "cell": {"a": 7.057, "c": 25.371}, "sites": [["Ba", "4f", 0.2462, 0.2462, 0], ["Ba", "8j", 0.2605, 0.2605, 0.1815], ["Zr", "8j", 0.2503, 0.2503, 0.4002], ["S", "4e", 0, 0, 0.1089], ["S", "4e", 0, 0, 0.4159], ["S", "4g", 0.2141, 0.7859, 0], ["S", "8h", 0, 0.5, 0.0955], ["S", "8j", 0.2218, 0.2218, 0.302]]}}, "measured": ["Measured at 153 K: a = 7.057 Å and c = 25.371 Å (Hung et al., Acta Crystallographica C, 1997; COD 2006288). The relaxed volume is 1.8% larger. In the measured cell, the relaxed fractional coordinates put every atom within 0.10 Å of its measured place."], "notes_on_the_results": {"notes": ["Relaxed Ba₃Zr₂S₇: space group P4_2/mnm, 48 atoms in the primitive cell, 26.79 Å³ per atom, 4.23 g/cm³", "Neighbours: Ba1 has 12 S at 3.22 to 3.92 Å [BaS₁₂ cuboctahedron]. Ba2 has 9 S (7 at 3.09 to 3.47 and 2 at 3.94 Å). Zr has 6 S (2 at 2.52, 2 at 2.53 and 2 at 2.57 Å) [ZrS₆ octahedron]. S1 and S3 have 2 Zr at 2.53 to 2.57 Å (160 to 165° apart) and 4 Ba (2 at 3.18 to 3.22 and 2 at 3.78 to 3.92 Å). S2 and S4 have 2 Zr at 2.52 to 2.57 Å (159 to 175° apart) and 4 Ba at 3.29 to 3.49 Å. S5 has 1 Zr at 2.53 Å and 5 Ba (1 at 3.09, 2 at 3.24 and 2 at 3.94 Å).", "Formation energy: −2.078 eV per atom, from bcc Ba (space group Im-3m), hcp Zr (space group P6_3/mmc) and orthorhombic S₈ (space group Fddd).", "Magnetism: no moments survive from a start with parallel spins.", "Band gap (optB88-vdW): 0.85 eV, indirect, from M to Γ. The least direct gap is 0.98 eV, at Γ."]}, "run_times": {"this_calculation": ["The learned potential PET-MAD, first guess at the structure, which DFT may not use (48 atoms): 22 s on 4 vCPUs (AMD EPYC).", "VASP, optB88-vdW single point, 3 runs (48 atoms): from 6.5 min (9 k-points, spin-polarised, light settings) to 18 min (64 k-points) on 32 vCPUs, summing to 39 min.", "The learned potential PET-OMat, finite-difference Hessian to precondition DFT's relaxation (48 atoms): 14 s on 4 vCPUs (AMD EPYC).", "VASP, optB88-vdW relaxation (48 atoms, 16 k-points, 4 steps): 21 min on 32 vCPUs (AMD EPYC).", "VASP, optB88-vdW single point with band energies (48 atoms, 18 k-points, bands at 30 k-points): 25 min on 32 vCPUs (AMD EPYC).", "Together these used 45 vCPU-hours."]}}